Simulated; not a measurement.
{"formula": "MgFeCrO4", "space_group": "Imma", "property": "dielectric response", "method": {"name": "r²SCAN+U (U = 2.5 eV on Fe and 1 eV on Cr) finite displacements for the vibrations and the Born charges, by forces and Berry phases, and HSE06 perturbation theory for the electronic permittivity, at 0 K, in its magnetic order", "program": "dft", "known_error": "In our tests of this method on magnetic insulators in which HSE06 gave a value, most of them with a U, the electronic permittivity was typically 5% from the measured one (12 crystals, whose mean errors reached 10%), and the static one typically 7% (15, many measured at room temperature, whose mean errors reached 21%)."}, "notes": ["Perturbation theory here doesn't take r²SCAN with spin, so the electronic permittivity is HSE06's, on the same structure.", "The indices and the reflectance, at normal incidence, hold well below the gap and above the vibrations, and the polarisability is by Clausius and Mossotti's relation. A single permittivity is a mean over directions, and the single index and the reflectance follow from the mean electronic permittivity. The principal indices are listed lowest first, and the birefringence is their spread.", "Tensors have x along a and y in the plane of a and b, and a Born tensor is that of the atom at its site's listed position, with a row for each direction of the field. An element's sites are numbered in the structure's order.", "The listed frequencies are harmonic, at Γ and transverse, with each degenerate set given once. Stability away from Γ wasn't calculated.", "The remaining notes are on the crystal's structure and ground state.", "In our tests on oxides, the gap in r²SCAN with a U missed measured ones by 0.5 eV on average, and was about as often too wide as too narrow.", "r²SCAN+U can choose the wrong magnetic order, or give one to a crystal that really has none."], "structure": {"cell": {"a": 5.944, "b": 5.956, "c": 8.386}, "sites": [["Mg", "4e", 0, 0.25, 0.6267], ["Fe", "4c", 0.25, 0.25, 0.25], ["Cr", "4a", 0, 0, 0], ["O", "8h", 0, 0.0192, 0.2378], ["O", "8i", 0.2257, 0.25, 0.0076]], "relaxed_in": "r²SCAN+U (U = 2.5 eV on Fe and 1 eV on Cr)", "starting_structure": "a calculated one from the Materials Project"}, "values": {"static_permittivity": 11.3, "electronic_permittivity": 4.16, "ionic_permittivity": 7.16, "refractive_index": 2.04, "principal_refractive_indices": [2.03, 2.043, 2.045], "birefringence": 0.016, "reflectance_below_the_gap": 0.117, "electronic_polarisability_Å3_per_formula_unit": 9.09, "static_permittivity_tensor": [[12.4, 0, 0], [0, 10.4, 0], [0, 0, 11.1]], "electronic_permittivity_tensor": [[4.17, 0, 0], [0, 4.12, 0], [0, 0, 4.18]], "born_charges_e": [{"site": "Mg", "mean": 2.24, "tensor": [[2.25, 0, 0], [0, 2.22, 0], [0, 0, 2.24]]}, {"site": "Fe", "mean": 3.44, "tensor": [[4.21, 0, 1.22], [0, 2.61, 0], [1.23, 0, 3.5]]}, {"site": "Cr", "mean": 2.75, "tensor": [[2.09, 0, 0], [0, 3.55, 0.75], [0, 0.82, 2.62]]}, {"site": "O1", "mean": -2.13, "tensor": [[-2.26, 0, 0], [0, -1.89, -0.24], [0, -0.12, -2.24]]}, {"site": "O2", "mean": -2.08, "tensor": [[-2.01, 0, -0.11], [0, -2.3, 0], [-0.24, 0, -1.94]]}], "infrared_active_frequencies_cm-1": [153, 185, 194, 222, 247, 251, 361, 384, 388, 389, 428, 428, 432, 435, 455, 488, 583, 584, 585, 623], "permittivity_that_each_adds": [0.14, 0.06, 0.16, 0.25, 0.13, 0.28, 1.83, 0.18, 1.19, 0.17, 0.16, 0.06, 0.22, 1.27, 0.42, 0.02, 0.19, 0.19, 0.23, 0.01], "other_optical_frequencies_cm-1": [156, 262, 291, 295, 296, 342, 354, 389, 396, 411, 422, 484, 518, 518, 524, 587, 597, 601, 671], "highest_polar_longitudinal_frequency_cm-1": 707}, "ground_state": {"method": "r²SCAN+U", "program": "dft", "energy_above_hull_meV_per_atom": 21, "magnetic_order": "ferrimagnetic"}, "notes_on_the_results": {"notes": ["Of the 7.16 that the ions add to the mean permittivity, 1.83 comes from the vibration at 361 cm⁻¹ (kinetic energy 72% O, 17% Fe and 11% Mg), 1.27 from that at 435 cm⁻¹ (63% O and 34% Cr) and 1.19 from that at 388 cm⁻¹ (51% Fe, 31% O and 18% Mg). The lowest vibration that adds 0.1 or more is at 153 cm⁻¹ (75% Fe and 17% Cr), and adds 0.14. The polar vibrations' mean frequency, weighted by what each adds and taken over inverse squares, is 343 cm⁻¹.", "The lowest optical vibration's kinetic energy is 75% Fe and 17% Cr, and the highest one's 100% O.", "The structure's symmetry forbids piezoelectricity.", "For comparison, the crystal was relaxed again and calculated wholly in PBEsol, with a U of 2.8 eV on Cr and 3.5 eV on Fe. Its volume there is 0.1% smaller. Its gap on the k-mesh is then 1.24 eV. That gives a mean electronic permittivity of 5.05 and a static one of 12.9, with the lowest vibration at 144 cm⁻¹. That relaxation, and any run in PBEsol with phonons or Berry phases, count in this record's times, but not in its values."]}, "run_times": {"this_property": ["r²SCAN+U finite-difference Γ-point phonons with their ground state (14 atoms, 5×5×5 k-mesh, spin-polarised): 3.0 min on 16 vCPUs (Intel Xeon).", "r²SCAN+U single point with Berry-phase polarisation, 9 runs (14 atoms, 5×5×5 k-mesh, spin-polarised): 16 to 42 s each on 4 vCPUs (AMD EPYC), summing to 4.7 min.", "r²SCAN+U single point with Berry-phase polarisation, 7 runs (14 atoms, 5×5×5 k-mesh, spin-polarised): 12 to 22 s each on 16 vCPUs, summing to 2.0 min.", "HSE06 single point (14 atoms, 3×3×3 k-mesh, spin-polarised): 15 s on 16 vCPUs (AMD EPYC).", "HSE06 DFPT permittivity and Born charges with their ground state (14 atoms, 3×3×3 k-mesh, further k-points of its own for the field's response, spin-polarised): 2.7 min on 16 vCPUs (AMD EPYC).", "PBEsol+U single point, 2 runs (14 atoms, spin-polarised): 6 s (4×4×4 k-mesh) and 30 s (300 k-points) on 4 vCPUs.", "PBEsol+U relaxation (14 atoms, 4×4×4 k-mesh, spin-polarised, 5 steps): 13 s on 4 vCPUs (Intel Xeon 6975P-C).", "PBEsol+U single point with band energies, 3 runs (14 atoms, 300 k-points, spin-polarised): from 27 s (bands at 21 k-points) to 30 s (bands at 92 k-points) on 4 vCPUs (Intel Xeon), summing to 85 s.", "PBEsol+U DFPT Γ-point phonons, permittivity and Born charges with their ground state (14 atoms, 144 k-points, further k-points of its own for the field's response, spin-polarised): 77 s on 16 vCPUs (AMD EPYC).", "Together these used 2.9 vCPU-hours."]}}